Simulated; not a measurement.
{"material": "amorphous SiO₂/largely crystalline HfO₂ with an oxide layer of 50% Ta and 50% Tl", "family": "dipole layers between amorphous silica and largely crystalline hafnia", "design": {"dopant": "Tl", "codopant": "Ta", "share": 50}, "added_cations_1e14_per_cm2": {"Ta": 3.63, "Tl": 3.63}, "method": "Learned potentials made this structure. NEP89 quenched the two films, and PET-MAD relaxed them, and then, with every mass set to 25 u, melted the middle of the stack at 5000 K, held it at 3200 K for 4.5 ps, cooled it to 1400 K in 9 ps and then to 100 K, and relaxed it. r²SCAN at 500 eV (PAW, Γ point, dipole correction) then relaxed it for up to 12 steps, towards 0.12 eV/Å. Atoms tagged 0 stayed where the potentials put them, and those tagged 2 moved as one body. The undoped stacks' and crystalline oxides' values were calculated beforehand in the DFT code, with the same PAW files. A threshold shift is the vacuum step of a blank, which is the same stack with a layer of HfO₂, less this stack's.", "check_against_measurements": "This method missed its check: for six elements, differences between mean shifts were 0.32 V off, where 0.25 was allowed and predicting no change gives 0.44. That supports a large change's direction, and not its size. The other quantities are unchecked. No measured shift was compared for Tl.", "limits": "There is no silicon channel, gate metal or fixed charge, and the layer was put at the interface by hand. The potentials have no explicit long-range electrostatics. PET-MAD's energies favour large dipoles more than r²SCAN's do, so it probably exaggerates differences between layers. The slab's free faces can set its gap. The melt's height is fixed by an assumed volume for each oxide, which the added thickness mostly repeats.", "note": "This is one small glass. Its step scatters from glass to glass by 0.6 to 1.2 V, depending on the layer, so only the mean of many is a prediction. A state's shares are as the DFT code divides it among the atoms, and another division would give other shares.", "zero_of_the_shifts": "The blank only adds HfO₂ to HfO₂, which should shift nothing, yet its vacuum step lies 0.26 ± 0.05 V from that of the stack with no layer, for an unknown cause. So the zero of these shifts is unsure by about that much, and those from the blank were mostly more negative than the measured ones.", "threshold_shift_of_all_cells_V": {"mean": -0.627, "standard_error": 0.073, "cells": 128, "mean_from_the_stack_with_no_layer": -0.362}, "r2SCAN": {"vacuum_step_hafnia_less_silica_eV": -1.125, "slab_gap_eV": 2.852, "highest_filled_state_shares": {"O": 0.57, "Si": 0.01, "Hf": 0.02, "Ta": 0.01, "Tl": 0.38}, "lowest_empty_state_shares": {"O": 0.33, "Si": 0.0, "Hf": 0.04, "Ta": 0.28, "Tl": 0.35}, "threshold_shift_V": -0.141, "largest_force_left_eV_per_angstrom": 0.105, "dopants": {"Ta": {"effective_coordination_number": 5.76, "oxygen_bond_angstrom": 1.989, "share_of_its_oxygens_on_Si": 0.0, "share_of_its_oxygens_on_Hf": 0.9}, "Tl": {"effective_coordination_number": 3.21, "oxygen_bond_angstrom": 2.586, "share_of_its_oxygens_on_Si": 0.25, "share_of_its_oxygens_on_Hf": 0.75}}, "Si_O_Si_bridges": 44, "oxygens_on_one_Si": 6, "O_O_bonds": 0}, "structure_from_the_learned_potentials": {"cell_angstrom": [10.5, 10.5, 29.0], "elements": "O O Si O O O O O O Si Si O Si Si Si O O O Si O O O Si O O O Si Si O O Si O O O Si O Si O O Si O O O O O Si O Si O Si Si O O Si Si Si O O O O O Si O O O O Si Si O O O O Hf O O Hf Hf O O Hf O O O Hf O O O O O O O O O Hf O O O Hf Hf O O Hf O Hf O O Hf O Hf O Hf O O O Hf O Hf Hf O O O O O Hf Hf O Hf Hf Hf Hf O O O O O O Hf O O O O Hf O O O Ta O O O O O O O Ta Tl Tl O Ta O O Tl Ta O Tl", "tags": "01111011100000101111101111100001011011100010001001100011011011101101010121122121111122211211222211222111122221212111122222112112111111221122222211111111111111111111", "positions_angstrom": [[4.499, 5.243, 7.844], [1.634, 2.412, 9.718], [6.453, 4.378, 11.349], [2.725, 7.495, 11.23], [10.425, 8.424, 11.624], [5.368, 9.921, 7.674], [6.484, 5.597, 12.395], [9.624, 8.817, 6.848], [9.745, 6.17, 10.304], [0.792, 3.009, 8.495], [7.914, 2.068, 6.221], [8.447, 5.785, 8.354], [2.76, 0.124, 5.48], [0.438, 2.083, 5.71], [9.077, 4.908, 9.579], [2.792, 8.955, 5.067], [0.938, 5.977, 12.078], [0.867, 8.974, 9.135], [10.112, 6.824, 11.73], [8.08, 4.191, 10.782], [0.755, 0.378, 11.162], [0.823, 3.657, 5.326], [3.948, 8.276, 10.497], [6.072, 1.043, 9.723], [4.648, 9.672, 14.235], [8.203, 1.579, 11.234], [1.232, 1.954, 11.249], [3.788, 9.513, 7.868], [1.086, 4.467, 7.776], [6.609, 2.054, 5.216], [2.963, 7.455, 5.898], [4.802, 7.158, 9.692], [4.731, 3.863, 5.59], [6.007, 2.851, 11.745], [4.401, 5.614, 9.382], [4.02, 1.155, 5.062], [2.45, 5.874, 11.438], [9.217, 9.787, 9.59], [4.771, 8.885, 11.705], [8.201, 5.135, 6.897], [9.337, 1.757, 5.467], [6.716, 5.608, 6.328], [8.311, 3.366, 13.32], [8.079, 3.522, 6.925], [2.84, 0.066, 7.099], [6.01, 0.874, 8.09], [5.569, 4.728, 10.075], [5.057, 2.26, 5.748], [9.622, 5.495, 6.127], [8.862, 2.88, 11.959], [6.586, 1.37, 11.236], [3.342, 8.028, 7.375], [1.396, 0.926, 5.02], [5.08, 5.308, 6.315], [0.117, 9.57, 10.507], [7.344, 6.664, 13.313], [7.493, 1.018, 7.411], [10.436, 2.845, 11.699], [3.244, 4.961, 12.45], [1.676, 6.366, 5.914], [2.896, 5.322, 9.943], [5.605, 9.386, 12.98], [9.85, 3.547, 9.169], [4.261, 6.503, 5.517], [3.548, 9.474, 9.486], [4.218, 4.716, 14.739], [0.707, 5.04, 6.264], [9.982, 9.162, 8.272], [0.707, 1.94, 7.292], [2.382, 2.207, 12.296], [5.08, 1.998, 7.361], [6.277, 0.28, 12.393], [9.153, 4.756, 22.441], [7.575, 9.88, 18.398], [7.412, 6.125, 14.817], [3.902, 2.169, 23.546], [7.402, 2.17, 23.548], [2.204, 2.268, 20.274], [5.651, 6.118, 23.921], [3.767, 0.15, 15.937], [2.118, 10.207, 20.239], [5.779, 5.03, 20.288], [7.415, 5.112, 18.209], [8.368, 5.889, 16.511], [0.398, 8.892, 22.165], [9.154, 3.314, 23.97], [3.901, 8.891, 22.162], [6.707, 8.176, 13.246], [0.427, 2.627, 18.658], [3.906, 6.17, 21.963], [3.756, 5.404, 18.381], [0.194, 10.285, 18.31], [7.396, 8.89, 22.163], [9.146, 10.004, 22.448], [7.4, 6.172, 21.963], [9.147, 0.87, 23.921], [1.189, 4.251, 14.497], [0.463, 6.368, 19.839], [5.649, 10.008, 22.451], [7.406, 3.641, 22.155], [2.151, 3.311, 23.964], [0.58, 1.071, 19.878], [3.924, 2.908, 18.672], [2.135, 9.084, 18.36], [9.248, 5.163, 20.339], [0.402, 6.172, 21.961], [5.654, 4.758, 22.44], [5.65, 0.873, 23.927], [0.398, 7.415, 23.551], [5.95, 7.516, 19.663], [3.9, 7.416, 23.551], [0.298, 7.874, 18.29], [9.146, 8.56, 23.975], [5.667, 2.201, 20.221], [7.159, 0.851, 19.841], [2.064, 4.956, 20.334], [5.949, 3.632, 18.739], [0.4, 2.168, 23.545], [2.149, 6.116, 23.917], [3.904, 3.64, 22.153], [2.15, 0.869, 23.918], [0.398, 0.921, 21.962], [10.171, 6.662, 15.915], [7.56, 6.254, 19.847], [7.396, 7.415, 23.552], [3.48, 1.846, 14.966], [2.867, 3.453, 13.859], [2.149, 10.003, 22.446], [5.935, 8.541, 17.818], [4.023, 6.698, 19.846], [5.468, 10.134, 16.793], [3.189, 0.397, 18.028], [0.811, 5.237, 18.224], [9.161, 0.003, 20.284], [3.908, 0.921, 21.964], [2.15, 8.559, 23.974], [3.904, 1.174, 19.819], [2.459, 6.271, 16.146], [7.397, 0.921, 21.965], [0.402, 3.641, 22.151], [5.647, 8.562, 23.98], [2.154, 4.755, 22.44], [9.15, 6.118, 23.919], [5.652, 3.316, 23.966], [3.978, 8.258, 18.402], [2.106, 3.693, 18.78], [7.459, 2.276, 18.475], [8.882, 6.702, 12.75], [5.452, 6.976, 16.548], [5.512, 10.22, 20.206], [2.176, 3.721, 16.848], [5.478, 4.049, 16.837], [2.172, 7.544, 19.946], [0.865, 5.091, 16.167], [10.437, 9.034, 15.305], [6.396, 2.625, 14.793], [2.262, 9.314, 16.239], [4.289, 5.494, 16.442], [9.54, 4.291, 16.393], [8.085, 7.572, 17.803], [2.797, 7.699, 14.122], [9.258, 8.977, 18.807], [9.138, 7.759, 20.231], [9.275, 1.928, 16.693]]}, "structure_after_r2SCAN": {"cell_angstrom": [10.5, 10.5, 29.0], "elements": "O O Si O O O O O O Si Si O Si Si Si O O O Si O O O Si O O O Si Si O O Si O O O Si O Si O O Si O O O O O Si O Si O Si Si O O Si Si Si O O O O O Si O O O O Si Si O O O O Hf O O Hf Hf O O Hf O O O Hf O O O O O O O O O Hf O O O Hf Hf O O Hf O Hf O O Hf O Hf O Hf O O O Hf O Hf Hf O O O O O Hf Hf O Hf Hf Hf Hf O O O O O O Hf O O O O Hf O O O Ta O O O O O O O Ta Tl Tl O Ta O O Tl Ta O Tl", "tags": "01111011100000101111101111100001011011100010001001100011011011101101010121122121111122211211222211222111122221212111122222112112111111221122222211111111111111111111", "positions_angstrom": [[4.499, 5.243, 7.844], [1.709, 2.464, 9.681], [6.608, 4.482, 11.371], [2.998, 7.564, 11.284], [10.673, 8.45, 11.36], [5.368, 9.921, 7.674], [6.665, 5.682, 12.436], [9.774, 9.433, 6.691], [10.099, 6.109, 10.122], [0.792, 3.009, 8.495], [7.914, 2.068, 6.221], [8.447, 5.785, 8.354], [2.76, 0.124, 5.48], [0.438, 2.083, 5.71], [9.191, 4.933, 9.532], [2.792, 8.955, 5.067], [1.156, 6.056, 12.061], [1.026, 9.298, 8.952], [10.366, 6.862, 11.531], [8.241, 4.322, 10.81], [0.95, 0.46, 11.196], [0.823, 3.657, 5.326], [4.167, 8.335, 10.47], [6.136, 1.097, 9.716], [4.926, 9.683, 14.14], [8.346, 1.729, 11.135], [1.408, 2.05, 11.25], [3.788, 9.513, 7.868], [1.086, 4.467, 7.776], [6.609, 2.054, 5.216], [2.963, 7.455, 5.898], [4.941, 7.221, 9.585], [4.731, 3.863, 5.59], [6.149, 2.946, 11.725], [4.54, 5.663, 9.375], [4.02, 1.155, 5.062], [2.685, 5.957, 11.492], [9.398, 10.056, 9.546], [5.12, 8.95, 11.572], [8.201, 5.135, 6.897], [9.337, 1.757, 5.467], [6.716, 5.608, 6.328], [8.49, 3.434, 13.294], [8.079, 3.522, 6.925], [2.84, 0.066, 7.099], [6.01, 0.874, 8.09], [5.755, 4.844, 10.07], [5.057, 2.26, 5.748], [9.622, 5.495, 6.127], [9.027, 2.984, 11.917], [6.737, 1.472, 11.191], [3.342, 8.028, 7.375], [1.396, 0.926, 5.02], [5.08, 5.308, 6.315], [0.316, 9.725, 10.402], [7.644, 6.753, 13.231], [7.493, 1.018, 7.411], [10.607, 2.932, 11.694], [3.53, 5.111, 12.518], [1.676, 6.366, 5.914], [3.068, 5.368, 10.004], [5.898, 9.44, 12.89], [9.84, 3.501, 9.134], [4.261, 6.503, 5.517], [3.618, 9.502, 9.493], [4.81, 4.637, 14.658], [0.707, 5.04, 6.264], [10.136, 9.613, 8.142], [0.707, 1.94, 7.292], [2.603, 2.34, 12.241], [5.08, 1.998, 7.361], [6.527, 0.366, 12.354], [9.838, 4.978, 22.408], [8.178, 10.04, 18.375], [7.971, 6.289, 14.724], [4.586, 2.391, 23.513], [8.086, 2.392, 23.515], [2.895, 2.478, 20.243], [6.335, 6.34, 23.888], [4.317, 0.232, 15.91], [2.776, 10.425, 20.205], [6.46, 5.24, 20.255], [8.074, 5.332, 18.164], [8.958, 6.076, 16.41], [1.082, 9.114, 22.132], [9.839, 3.535, 23.937], [4.586, 9.113, 22.128], [7.009, 8.262, 13.186], [1.228, 2.803, 18.51], [4.59, 6.392, 21.929], [4.409, 5.593, 18.366], [0.849, 10.481, 18.272], [8.08, 9.112, 22.13], [9.831, 10.226, 22.415], [8.084, 6.393, 21.929], [9.832, 1.092, 23.887], [1.693, 4.212, 14.599], [1.136, 6.56, 19.797], [6.334, 10.23, 22.418], [8.091, 3.863, 22.121], [2.835, 3.533, 23.931], [1.264, 1.293, 19.818], [4.633, 3.086, 18.651], [2.793, 9.249, 18.374], [9.934, 5.366, 20.29], [1.086, 6.394, 21.928], [6.339, 4.98, 22.406], [6.335, 1.095, 23.894], [1.083, 7.637, 23.518], [6.657, 7.717, 19.55], [4.584, 7.638, 23.518], [0.961, 8.049, 18.279], [9.83, 8.781, 23.942], [6.363, 2.404, 20.182], [7.834, 1.028, 19.809], [2.719, 5.147, 20.301], [6.653, 3.825, 18.696], [1.084, 2.39, 23.511], [2.834, 6.338, 23.884], [4.588, 3.862, 22.119], [2.834, 1.091, 23.884], [1.082, 1.143, 21.928], [10.802, 6.816, 15.814], [8.217, 6.439, 19.828], [8.081, 7.637, 23.519], [3.935, 1.872, 14.887], [3.318, 3.486, 13.813], [2.834, 10.225, 22.412], [6.572, 8.616, 17.636], [4.73, 6.901, 19.789], [6.104, 10.168, 16.569], [3.904, 0.553, 18.002], [1.512, 5.419, 18.167], [9.836, 0.197, 20.232], [4.592, 1.143, 21.93], [2.834, 8.78, 23.94], [4.597, 1.365, 19.798], [3.073, 6.439, 15.921], [8.082, 1.143, 21.931], [1.086, 3.863, 22.117], [6.331, 8.784, 23.946], [2.838, 4.977, 22.406], [9.835, 6.34, 23.886], [6.337, 3.537, 23.932], [4.649, 8.441, 18.354], [2.855, 3.904, 18.759], [8.161, 2.463, 18.448], [9.066, 6.773, 12.443], [5.999, 6.997, 16.498], [6.178, 10.432, 20.219], [3.066, 4.068, 16.799], [6.138, 4.156, 16.798], [2.858, 7.727, 19.922], [1.472, 5.275, 16.162], [10.909, 9.282, 15.377], [6.815, 2.569, 14.894], [2.798, 9.469, 16.282], [4.812, 5.481, 16.335], [10.142, 4.492, 16.406], [8.777, 7.81, 17.605], [2.934, 8.008, 14.08], [9.892, 9.18, 18.741], [9.752, 7.96, 20.155], [9.882, 2.129, 16.633]]}, "run_times": ["melt and quench of 2 cells with the learned potential PET-MAD, 64 runs (164 atoms): 2,117 to 5,622 s each on 4 vCPUs (AMD EPYC, Intel Xeon).", "r²SCAN relaxation, 128 runs (164 atoms): 115 to 777 s each on 16 vCPUs (AMD EPYC, Intel Xeon).", "HSE06 single point, 4 runs (164 atoms): 643 to 810 s each on 16 vCPUs (AMD EPYC)."]}